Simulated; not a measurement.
{"formula": "MgCO3", "space_group": "R-3c", "property": "relaxed structure and ground state", "method": {"name": "RPBE", "program": "dft", "in_general": "The crystal is relaxed with density functional theory in a plane-wave PAW code, using RPBE, a GGA functional, with spin. DFT starts from a learned potential's guess (PET-MAD or PET-OMat) where that lies near the starting structure, and from the starting structure too where the guess goes far. A few collinear magnetic orders are tried wherever a moment survives, and the relaxation keeps the starting symmetry unless such an order lowers it. All this is at 0 K, for perfectly ordered crystals, without zero-point energy, spin–orbit coupling, a Hubbard U or long-range dispersion forces."}, "values": {"volume_Å3_per_atom": 10.08, "density_g_per_cm3": 2.78, "formation_energy_eV_per_atom": -1.885, "band_gap_eV": 5.04, "least_direct_gap_eV": 5.72, "magnetic_order": "none"}, "structure": {"cell": {"a": 4.735, "c": 15.573}, "sites": [["Mg", "6b", 0, 0, 0], ["C", "6a", 0, 0, 0.25], ["O", "18e", 0.2745, 0, 0.25]], "relaxed_in": "RPBE", "starting_structure": "a measured one from the Crystallography Open Database", "before_relaxation": {"space_group": "R-3c", "cell": {"a": 4.635, "c": 15.019}, "sites": [["Mg", "6b", 0, 0, 0], ["C", "6a", 0, 0, 0.25], ["O", "18e", 0.2778, 0, 0.25]]}}, "measured": ["Measured at 297 K: a = 4.635 Å and c = 15.019 Å (Markgraf and Reeder, American Mineralogist 70, 590, 1985; COD 9000971). The relaxed volume is 8.2% larger. In the measured cell, the relaxed fractional coordinates put every atom within 0.02 Å of its measured place."], "notes_on_the_results": {"notes": ["Relaxed MgCO₃: space group R-3c, 10 atoms in the primitive cell, 10.08 Å³ per atom, 2.78 g/cm³", "Neighbours: Mg has 6 O at 2.17 Å [MgO₆ octahedron]. C has 3 O at 1.30 Å. O has 1 C at 1.30 Å and 2 Mg at 2.17 Å. The shortest Mg–Mg distance is 3.77 Å.", "Formation energy: −1.885 eV per atom, from hcp Mg (space group P6_3/mmc), graphite (space group P6_3/mmc) and O₂ molecules.", "Magnetism: no moments survive from a start with parallel spins.", "Band gap (RPBE): 5.04 eV, indirect, from a point near k = (0.31, 0.31, 0) to a point near k = (0, 0, 1.06). The least direct gap is 5.72 eV, at a point near k = (0, 0.01, 0.77). Here k is in the reciprocal axes of the conventional cell."]}, "run_times": {"this_calculation": ["RPBE single point, 2 runs (10 atoms): 4 s (100 k-points, spin-polarised) and 8 s (432 k-points) on 4 vCPUs (Intel Xeon).", "RPBE relaxation (10 atoms, 100 k-points, 8 steps): 24 s on 4 vCPUs (Intel Xeon).", "RPBE single point with band energies, 3 runs (10 atoms, 108 k-points): from 3 s (bands at 29 k-points) to 5 s (bands at 11 k-points) on 4 vCPUs (Intel Xeon), summing to 13 s.", "Together these used 3.3 vCPU-minutes."]}}